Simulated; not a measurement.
{"formula": "K2Pd(CO3)2", "space_group": "C2/m", "property": "relaxed structure and formation energy", "method": {"name": "r²SCAN", "program": "dft", "known_error": "On oxides and halides in our tests, it missed measured formation enthalpies by 0.07 eV per atom and volumes by 1% on average. Its competing phases and elements may have used any of our builds. Put on one zero, their energies agreed within 0.13 meV per atom in nine of ten, but about one magnetic run in fifty ended in another state."}, "notes": ["A learned potential took the relaxation's first steps, and DFT finished it. No distortion of lower symmetry was looked for, except any that an order of spins or orbitals brings, so the crystal may be unstable against one.", "The hull is built from a list of measured and predicted phases of these elements, in the same method. Most of those were relaxed by a learned potential and then loosely by DFT, which in a few left the potential's cell as it was.", "In our tests the cohesive energies of 22 transition metals missed by 0.4 eV per atom on average, and a compound carries its elements' errors in proportion.", "A label such as O1 counts that element's sites, in the structure's order.", "Our list of phases has no other structure of this formula, so none was compared.", "In our tests on compounds of Rh, Ir, Pd, Pt or Au with oxygen or a halogen, the gap in r²SCAN was typically 30 to 50% narrower than HSE06's, which may itself be too wide."], "structure": {"cell": {"a": 11.275, "b": 5.004, "c": 6.123, "beta": 115.99}, "sites": [["K", "4i", 0.1937, 0, 0.7035], ["Pd", "2a", 0, 0, 0], ["C", "4i", 0.5014, 0, 0.7694], ["O", "4i", 0.3782, 0, 0.173], ["O", "8j", 0.0685, 0.28, 0.2661]], "relaxed_in": "r²SCAN", "before_relaxation": {"source": "a calculated one from the Alexandria database", "space_group": "C2/m", "cell": {"a": 11.666, "b": 5.061, "c": 6.325, "beta": 117.36}, "sites": [["K", "4i", 0.1952, 0, 0.7056], ["Pd", "2a", 0, 0, 0], ["C", "4i", 0.4989, 0, 0.7709], ["O", "4i", 0.3829, 0, 0.1739], ["O", "8j", 0.0703, 0.2808, 0.264]]}}, "values": {"formation_energy_eV_per_atom": -1.55, "energy_above_hull_meV_per_atom": 3, "cohesive_energy_eV_per_atom": 5.01, "band_gap_eV": 1.13, "gap_is_direct": false, "least_direct_gap_eV": 1.16, "density_g_per_cm3": 3.26, "volume_Å3_per_atom": 14.11, "magnetic_order": "none", "dimensions_of_bonding": 3, "is_polar": false, "nearest_neighbours_Å": {"C–O": 1.24, "Pd–O": 2.03, "K–O": 2.71}, "neighbours": {"K": "7 O (1 at 2.71, 2 at 2.80 and 4 at 2.83 Å) [2 more O at 3.35 Å]", "Pd": "4 O at 2.03 Å [PdO₄ square]", "C": "3 O (1 at 1.24 and 2 at 1.32 Å)", "O1": "1 C at 1.24 Å and 3 K (1 at 2.71 and 2 at 2.83 Å)", "O2": "1 C at 1.32 Å, 1 Pd at 2.03 Å (C–O–Pd 117°) and 2 K at 2.80 and 2.83 Å"}, "shortest_distances_of_other_pairs_Å": {"K–Pd": 3.4, "K–K": 3.97}, "lowest_mixture_of_other_formulas": [{"formula": "K2C2O5", "space_group": "P2_1", "share_of_atoms": 0.818, "formation_energy_eV_per_atom": -1.768, "structure_is_from": "our own calculations"}, {"formula": "PdO", "space_group": "P4_2/mmc", "share_of_atoms": 0.182, "formation_energy_eV_per_atom": -0.586, "structure_is_from": "the Materials Project"}], "energy_above_that_mixture_meV_per_atom": 3}, "notes_on_the_results": {"notes": ["Through its 4 O, Pd shares corners with 4 C. Through its 3 O, C shares corners with 2 Pd. That count leaves out K.", "The formation energy is relative to bcc K, fcc Pd (ferromagnetic in r²SCAN, unlike the real metal; the moments lower that metal by about 10 meV per Pd atom), graphite and O₂ molecules.", "The relaxed crystal is itself among the listed phases, one from Alexandria.", "No moments survive from a start with parallel spins.", "The band gap is indirect, from the zone-boundary point k = (0.5, 0.5, −0.5) to the zone-boundary point k = (0.5, 0.5, 0). The least direct gap lies at the zone-boundary point k = (0.5, 0.5, 0). Here k is in the reciprocal axes of the conventional cell."]}, "run_times": {"relaxation_and_ground_state": ["The learned potential PET-MAD, first guess at the structure, which DFT may not use (11 atoms): 10 s on 4 vCPUs (AMD EPYC).", "r²SCAN single point, 2 runs (11 atoms): 10 s (60 k-points, spin-polarised) and 10 s (256 k-points) on 4 vCPUs.", "r²SCAN relaxation (11 atoms, 60 k-points, 7 steps): 9 s on 4 vCPUs (AMD EPYC).", "r²SCAN single point with band energies, 2 runs (11 atoms, 60 k-points): 5 s (bands at 16 k-points) and 13 s (bands at 114 k-points) on 4 vCPUs (AMD EPYC).", "Together these used 3.8 vCPU-minutes."]}}